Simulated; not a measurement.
{"material": "amorphous Ca₂La₂O₅ on GaN", "family": "amorphous insulators on GaN and silicon carbide", "design": {"channel": "GaN", "host": "La", "guest": "Ca", "share": 0.5, "nitrogen": 0}, "what": "one cell of amorphous Ca₂La₂O₅", "formula": "Ca22La22O55", "method": "Quenched from the melt with the learned potential PET-MAD, which also gave the vibrations, and relaxed with its cell in r²SCAN (our DFT code). The gap with vibrations is from one snapshot, so its difference from the gap at rest is noisy. A gap is at Γ. It passes over one filled level for every 20 anions, and up to as many empty ones that are spread over fewer than ten atoms. The optical permittivity is from r²SCAN in VASP.", "check_against_measurements": {"summary": "Barriers for holes were compared with 18 photoemission values from three groups, mostly of simple oxides on GaN. A change of insulator within one group's values was 0.63 eV off, against 1.03 eV for predicting no change, but among the metal oxides alone it was hardly better than predicting no change. Barriers for electrons failed the same check (1.6 eV off, no better than no change), and oxynitrides, the interface's own dipole and the other properties are unchecked.", "properties": {"barrier for holes": {"bar": "missed, with an error in a change of 0.63 eV, where 0.5 was allowed and predicting no change gives 1.03", "least_change_taken_as_resolved": "0.65 eV"}}, "failed": {"barrier for electrons": "an error in a change of 1.63 eV, against a bar of 0.50 and 1.60 for predicting no change"}}, "known_limit": "Against 12 measured cases on GaN and SiC, ten of this method's conduction edges were within about 0.8 eV, as often high as low. MgO's was about 3 eV too low, and that of an oxide of Al and Ti 1.5 eV too high. So a change in the barrier for electrons between insulators was no better than predicting none.", "caveats": ["By our own rule, a cell is partly crystallised if its cations' strongest Bragg peak is over half a perfect crystal's. Glassy ones have 0.15 to 0.4 of it, and some lie between.", "The hybrid's gaps of these glasses can miss those of real films by about 2 eV either way. Silica's is 9.9 eV against a measured 8.9 (Afanas'ev and Stesmans, 2000), and MgO's barriers on GaN are 2.3 eV for holes and 0.1 for electrons, against a measured 1.2 and 2.8 (Supardan and colleagues, 2019)."], "quench_ps": 13.8, "partly_crystallised": false, "density_g_cm3": 4.475, "optical_permittivity_zz": 3.613, "gap_ev": {"r2scan": 3.379, "hse06": 4.352, "dielectric_dependent_pbe0": 5.309, "dielectric_dependent_pbe0_with_vibrations": 4.958}, "cations": {"Ca": {"anions_around": 5.091, "median_bond_angstrom": 2.33}, "La": {"anions_around": 5.591, "median_bond_angstrom": 2.415}}, "largest_force_left_ev_angstrom": 0.037, "structure_from_learned_potential": {"lattice_angstrom": [[12.15, 0.0, 0.0], [0.0, 12.15, 0.0], [0.0, 0.0, 12.15]], "sites_fractional": [["O", 0.8921, 0.1062, 0.4429], ["Ca", 0.0666, 0.406, 0.9964], ["Ca", 0.5193, 0.2671, 0.3642], ["O", 0.546, 0.7306, 0.3015], ["O", 0.9661, 0.5574, 0.6019], ["La", 0.5903, 0.5389, 0.2778], ["O", 0.3444, 0.7704, 0.0379], ["Ca", 0.3143, 0.2987, 0.613], ["La", 0.0559, 0.6015, 0.2574], ["O", 0.2219, 0.9077, 0.5589], ["Ca", 0.8068, 0.957, 0.5314], ["O", 0.6315, 0.1099, 0.9044], ["O", 0.2005, 0.0645, 0.3785], ["O", 0.7578, 0.7813, 0.6128], ["O", 0.6001, 0.0172, 0.1437], ["Ca", 0.3419, 0.7655, 0.5621], ["O", 0.3906, 0.5425, 0.2536], ["O", 0.3217, 0.0317, 1.0], ["Ca", 0.5221, 0.4156, 0.8888], ["O", 0.8265, 0.8299, 0.9062], ["La", 0.6097, 0.7361, 0.4899], ["Ca", 0.9389, 0.7405, 0.566], ["O", 0.6644, 0.5438, 0.4607], ["O", 0.8294, 0.5965, 0.8674], ["La", 0.9757, 0.1293, 0.0814], ["O", 0.7937, 0.1889, 0.1368], ["O", 0.8724, 0.9726, 0.1562], ["O", 0.9824, 0.8846, 0.4584], ["La", 0.466, 0.9228, 0.0275], ["La", 0.3037, 0.0954, 0.2141], ["Ca", 0.805, 0.4865, 0.0147], ["La", 0.3103, 0.5199, 0.4367], ["O", 0.6804, 0.3515, 0.9621], ["O", 0.1391, 0.4542, 0.3735], ["O", 0.5615, 0.8139, 0.901], ["O", 0.4608, 0.6242, 0.5442], ["O", 0.7521, 0.499, 0.195], ["Ca", 0.0584, 0.405, 0.5476], ["O", 0.0824, 0.873, 0.9219], ["O", 0.9126, 0.3588, 0.9255], ["O", 0.9173, 0.3654, 0.4192], ["La", 0.1133, 0.2654, 0.3388], ["Ca", 0.0757, 0.2097, 0.7347], ["O", 0.0548, 0.035, 0.703], ["La", 0.6034, 0.2192, 0.0769], ["Ca", 0.8471, 0.5321, 0.4602], ["Ca", 0.2584, 0.4445, 0.8141], ["O", 0.7256, 0.91, 0.375], ["La", 0.3408, 0.0424, 0.5179], ["La", 0.7048, 0.723, 0.7994], ["O", 0.8811, 0.0818, 0.9174], ["Ca", 0.1556, 0.8629, 0.3831], ["O", 0.6615, 0.3084, 0.6908], ["O", 0.565, 0.5798, 0.7905], ["La", 0.1807, 0.8853, 0.074], ["La", 0.9886, 0.6957, 0.9247], ["O", 0.2222, 0.4699, 0.6218], ["O", 0.2749, 0.2832, 0.2437], ["O", 0.5321, 0.3601, 0.2033], ["O", 0.088, 0.5389, 0.8468], ["La", 0.3612, 0.4044, 0.124], ["Ca", 0.3642, 0.7246, 0.2365], ["O", 0.4449, 0.1012, 0.3622], ["La", 0.5711, 0.1424, 0.7248], ["O", 0.3718, 0.9113, 0.2162], ["Ca", 0.9025, 0.8405, 0.2956], ["O", 0.2831, 0.7293, 0.7391], ["Ca", 0.9438, 0.9413, 0.8095], ["Ca", 0.0596, 0.0489, 0.5184], ["La", 0.5407, 0.9361, 0.3175], ["Ca", 0.7784, 0.0746, 0.2905], ["Ca", 0.168, 0.8859, 0.7404], ["Ca", 0.9264, 0.4735, 0.7666], ["O", 0.9919, 0.5632, 0.0791], ["O", 0.0134, 0.2998, 0.1737], ["O", 0.1293, 0.0526, 0.1512], ["La", 0.4089, 0.6821, 0.8749], ["Ca", 0.1324, 0.6241, 0.6889], ["O", 0.3787, 0.1285, 0.6917], ["O", 0.4359, 0.3705, 0.4916], ["La", 0.5468, 0.4651, 0.6247], ["O", 0.2539, 0.7018, 0.3994], ["O", 0.4212, 0.3644, 0.7469], ["O", 0.3693, 0.5113, 0.9541], ["O", 0.9201, 0.6648, 0.3638], ["Ca", 0.3282, 0.1814, 0.8854], ["La", 0.8299, 0.3384, 0.25], ["O", 0.0191, 0.769, 0.7302], ["O", 0.0909, 0.7848, 0.2187], ["O", 0.145, 0.2338, 0.5497], ["La", 0.7947, 0.243, 0.8451], ["O", 0.4726, 0.8884, 0.502], ["O", 0.7259, 0.0848, 0.64], ["La", 0.803, 0.2411, 0.5388], ["La", 0.75, 0.9688, 0.0091], ["O", 0.1793, 0.2895, 0.8752], ["O", 0.4368, 0.2753, 0.0002], ["O", 0.7018, 0.2395, 0.3653], ["O", 0.9249, 0.3047, 0.6841]]}, "structure_after_r2scan": {"lattice_angstrom": [[12.17, 0.015, 0.144], [0.015, 12.586, 0.411], [0.144, 0.411, 11.685]], "sites_fractional": [["O", 0.9217, 0.1301, 0.4467], ["Ca", 0.0344, 0.4232, 0.0166], ["Ca", 0.5301, 0.2509, 0.3991], ["O", 0.5554, 0.726, 0.2958], ["O", 0.9691, 0.5639, 0.6015], ["La", 0.5762, 0.5223, 0.2975], ["O", 0.3468, 0.7571, 0.0403], ["Ca", 0.3152, 0.2914, 0.6021], ["La", 0.0769, 0.6223, 0.2766], ["O", 0.2454, 0.906, 0.5735], ["Ca", 0.8091, 0.9675, 0.5251], ["O", 0.6442, 0.116, 0.9017], ["O", 0.2106, 0.05, 0.3765], ["O", 0.76, 0.7977, 0.6054], ["O", 0.604, 0.9943, 0.1079], ["Ca", 0.3557, 0.7618, 0.5751], ["O", 0.3863, 0.5492, 0.2572], ["O", 0.3313, 0.9839, 0.8839], ["Ca", 0.4798, 0.3651, 0.8905], ["O", 0.8177, 0.85, 0.9067], ["La", 0.6229, 0.7342, 0.4812], ["Ca", 0.9377, 0.7449, 0.5684], ["O", 0.6788, 0.5449, 0.4791], ["O", 0.8152, 0.6149, 0.8643], ["La", 0.0117, 0.1497, 0.0546], ["O", 0.7853, 0.1847, 0.1073], ["O", 0.9163, 0.9989, 0.1522], ["O", 0.9875, 0.8983, 0.4678], ["La", 0.4651, 0.9101, 0.9903], ["La", 0.3093, 0.1067, 0.2103], ["Ca", 0.7048, 0.502, 0.9775], ["La", 0.3117, 0.5279, 0.4555], ["O", 0.634, 0.3372, 0.9837], ["O", 0.1445, 0.4622, 0.3871], ["O", 0.5412, 0.7858, 0.8795], ["O", 0.4776, 0.6303, 0.5603], ["O", 0.7163, 0.5053, 0.1724], ["Ca", 0.0603, 0.4125, 0.5671], ["O", 0.0809, 0.8539, 0.9336], ["O", 0.8629, 0.397, 0.9603], ["O", 0.9127, 0.3782, 0.4], ["La", 0.086, 0.281, 0.3546], ["Ca", 0.0423, 0.1973, 0.7512], ["O", 0.086, 0.0324, 0.7181], ["La", 0.5835, 0.1988, 0.1096], ["Ca", 0.8584, 0.5371, 0.4519], ["Ca", 0.2239, 0.409, 0.8283], ["O", 0.7459, 0.935, 0.3526], ["La", 0.3702, 0.0237, 0.4938], ["La", 0.7091, 0.7513, 0.7998], ["O", 0.9087, 0.1063, 0.8919], ["Ca", 0.1645, 0.8663, 0.4016], ["O", 0.6464, 0.305, 0.7052], ["O", 0.558, 0.5347, 0.8244], ["La", 0.1926, 0.8832, 0.0729], ["La", 0.9814, 0.6918, 0.9327], ["O", 0.2239, 0.4659, 0.6365], ["O", 0.2473, 0.2757, 0.2529], ["O", 0.5176, 0.3514, 0.2282], ["O", 0.0704, 0.53, 0.8516], ["La", 0.3509, 0.3979, 0.1513], ["Ca", 0.3753, 0.73, 0.2383], ["O", 0.4784, 0.0989, 0.3166], ["La", 0.5687, 0.1396, 0.718], ["O", 0.3765, 0.9177, 0.1933], ["Ca", 0.9213, 0.8579, 0.2928], ["O", 0.2842, 0.715, 0.7522], ["Ca", 0.9633, 0.9351, 0.8114], ["Ca", 0.0807, 0.051, 0.5288], ["La", 0.5608, 0.9291, 0.289], ["Ca", 0.8196, 0.096, 0.2868], ["Ca", 0.2038, 0.8903, 0.7654], ["Ca", 0.909, 0.4859, 0.7745], ["O", 0.0321, 0.581, 0.1004], ["O", 0.999, 0.295, 0.1719], ["O", 0.1826, 0.0702, 0.0701], ["La", 0.4004, 0.6485, 0.8884], ["Ca", 0.133, 0.6268, 0.6975], ["O", 0.4442, 0.1673, 0.5669], ["O", 0.4564, 0.4007, 0.4908], ["La", 0.5647, 0.4736, 0.6314], ["O", 0.2579, 0.7046, 0.4169], ["O", 0.3611, 0.2832, 0.7827], ["O", 0.3412, 0.4709, 0.9577], ["O", 0.9239, 0.6843, 0.3671], ["Ca", 0.2834, 0.158, 0.9144], ["La", 0.8154, 0.3505, 0.2054], ["O", 0.0169, 0.7642, 0.738], ["O", 0.1048, 0.8049, 0.234], ["O", 0.1345, 0.242, 0.5594], ["La", 0.778, 0.2586, 0.8726], ["O", 0.4893, 0.8758, 0.4891], ["O", 0.7186, 0.0959, 0.6149], ["La", 0.8101, 0.2503, 0.5324], ["La", 0.7756, 0.9983, 0.0136], ["O", 0.1196, 0.2691, 0.909], ["O", 0.4019, 0.226, 0.0478], ["O", 0.7145, 0.244, 0.3497], ["O", 0.9115, 0.3212, 0.6935]]}, "run_times": ["r²SCAN and HSE06 on the channel's crystal in our DFT code (4 atoms): 11 s on 16 vCPUs (Intel Xeon).", "melt, quench and vibrations of the glass with PET-MAD, 6 runs (99 atoms): 1,906 to 2,664 s each on 4 vCPUs (AMD EPYC).", "r²SCAN relaxation of the glass in our DFT code, 6 runs (99 atoms): 201 to 595 s each on 16 vCPUs (AMD EPYC).", "levels of the glass in our DFT code, once with HSE06 and twice with dielectric-dependent PBE0, 6 runs (99 atoms): 333 to 953 s each on 16 vCPUs (AMD EPYC, Intel Xeon).", "melt and quench of the insulator on the channel with PET-MAD, 10 runs (285 atoms): 724 to 1,442 s each on 16 vCPUs (AMD EPYC, Intel Xeon).", "r²SCAN relaxation of the stack in our DFT code, 10 runs (375 atoms): 746 to 1,560 s each on 16 vCPUs (AMD EPYC, Intel Xeon)."]}